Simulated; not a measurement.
{"formula": "Cs3KNp2Se6", "space_group": "C2/m", "property": "magnetic ordering temperature, exchange couplings and magnons", "method": {"name": "r²SCAN linear response, with a classical Monte Carlo", "program": "The DFT code and UppASD 6.0.2", "known_error": "Our tests had too few crystals with such spins to give its error."}, "notes": ["These values belong to the calculated collinear order, which may well not be the real one, and another order would have others.", "The spins are turned slightly, with all the electrons free to relax, and the energy is mapped on E = −Σ J e·e over pairs of unit vectors, so a positive J favours parallel spins.", "The response is on a k-mesh of 36 points, with 252 empty bands and a smearing of 0.05 eV.", "The Curie–Weiss temperature is much rougher than an ordering temperature, and can have the wrong sign where couplings compete.", "With the same couplings, quantum spins S would have mean-field and Curie–Weiss temperatures (S + 1)/S times as large as these classical ones.", "The remaining notes are on the crystal's structure and ground state.", "A partly filled 5f shell has several states in r²SCAN, and a calculation can end in one that is up to 0.1 eV per atom above the lowest, with another gap and another ranking of the magnetic orders.", "The ground state's moments on neptunium are the spins alone, without the orbital moments that spin–orbit coupling brings. The real moments on neptunium, and their order, may be quite different, or they may vanish.", "r²SCAN puts the filled 5f levels of neptunium too high and the empty ones too low, so the real gap may be much wider than r²SCAN's.", "With spin–orbit coupling a gap in r²SCAN+rVV10 is usually too narrow, so it needn't be nearer the real one than the gap without.", "r²SCAN+rVV10 can choose the wrong magnetic order, or give one to a crystal that really has none."], "caution": "Some of these results are doubtful; see the notes after them.", "values": {"neel_temperature_K": null}, "structure": {"cell": {"a": 20.718, "b": 4.337, "c": 9.767, "beta": 109.16}, "sites": [["Cs", "2a", 0, 0, 0], ["Cs", "4i", 0.3483, 0, 0.6705], ["K", "2c", 0, 0, 0.5], ["Np", "4i", 0.33, 0, 0.1676], ["Se", "4i", 0.1728, 0, 0.6421], ["Se", "4i", 0.1821, 0, 0.0433], ["Se", "4i", 0.4664, 0, 0.2433]], "relaxed_in": "r²SCAN+rVV10", "starting_structure": "a calculated one from the Alexandria database"}, "ground_state": {"method": "r²SCAN+rVV10", "program": "dft", "energy_above_hull_meV_per_atom": 3, "magnetic_order": "antiferromagnetic"}, "notes_on_the_results": {"notes": ["Because of the f moments of Np, none of the figures below is given as a value.", "In this calculation it is an insulator. Its spins are Np 2.99 μB, with what they induce around them. Spin–orbit coupling is left out, and the functional describes the f moments of Np badly, so what follows may be far from the truth.", "The chief couplings in meV, each with the first atom's number of such neighbours and how their spins lie: Np–Np +2.59 (2 at 4.34 Å, opposed), +3.53 (2 at 4.39 Å, half opposed), −0.17 (2 at 8.68 Å, parallel), −0.01 (1 at 8.68 Å, parallel), −0.01 (2 at 8.98 Å, opposed).", "All of one atom's couplings add up to: Np −5.12 meV. In such a sum each counts as positive where it favours this order. The model fades them out between 7 and 14 Å, and each sum is of the faded ones, though the chief couplings are given whole. Pairs that the crystal's symmetry relates have different couplings in this order, which no Heisenberg model on a rigid lattice would give. The couplings are therefore averaged, and then add up to: Np −5.46 meV. In the model, parallel spins lie 8.8 meV per spin below this order, with the structure held.", "Cooled in UppASD, the model ends in another collinear order, 8.8 meV per spin below this order. In that state the Np–Np pairs at 4.34 Å that are opposed in this order have a mean cosine of +1.00, and the Np–Np pairs at 4.39 Å that are opposed in this order have a mean cosine of +1.00. That is for the averaged couplings. With those that were calculated, a small turn lowers this order's energy markedly, so a canted state or another order may lie lower.", "In a classical Monte Carlo (UppASD) the cooled state orders at 4.5 K, against 47 K in mean field. That state isn't the collinear order that was calculated. Couplings from small turns may not hold so far from the calculated order, so they suggest only that turning some spins would lower it. Its couplings of over a twentieth of the strongest join the spins only into chains. The Monte Carlo's figure then rests on what little holds the order together, and on the shape of the sample that was simulated, so it isn't given as a value. Whether and where the real crystal orders would also depend on quantum fluctuations and on the anisotropy, which is left out. The Curie–Weiss temperature is +47 K for these classical spins.", "In our tests this response put near neighbours' couplings up to about 4 meV too far in favour of the order that it started from. With couplings as weak as these, that can decide whether the order is stable, and raise its temperature and its magnons' energies and speeds.", "The remaining notes are on the crystal's structure and ground state.", "The ground state's band edges weren't searched for again with spin–orbit coupling, so its gap with that may be too wide."]}, "run_times": {"this_property": ["r²SCAN single point (24 atoms, 18 k-points, spin-polarised, light settings): 7.9 min on 16 vCPUs (Intel Xeon).", "r²SCAN single point with exchange couplings (24 atoms, 36 k-points, spin-polarised): 16 min on 32 vCPUs (Intel Xeon).", "UppASD, classical Heisenberg Monte Carlo temperature scan with the model's ground state (4 spins and 122 couplings per cell, supercells of some thousands of spins): 30 s on 16 vCPUs (Intel Xeon).", "Together these used 11 vCPU-hours."]}}